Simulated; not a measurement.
{"title": "Selective deposition: Mo(cht)(CO)₃ [tricarbonyl(cycloheptatriene)molybdenum] on a layer of the inhibitor AcOH [acetic acid] on amorphous SiO₂ with 4.1 OH per nm²", "layer": {"each_molecule_binds_by": "AcOH + OH* → C₂H₃O₂* + H₂O", "molecules_in_the_full_cell": 5, "molecules_per_nm2": 3.4, "note": "The layer is taken as given here, whether or not it would form and last at a process's temperature."}, "notation": "A star marks what is bound to the surface, and an inhibitor's group is written as its formula in square brackets.", "series": [{"series": "Selective deposition: Mo(cht)(CO)₃ [tricarbonyl(cycloheptatriene)molybdenum] on a layer of AcOH [acetic acid] on each surface", "what_changes": "the surface"}, {"series": "Selective deposition: each precursor on a layer of AcOH [acetic acid] on amorphous SiO₂ with 4.1 OH per nm²", "what_changes": "the precursor"}, {"series": "Selective deposition: Mo(cht)(CO)₃ [tricarbonyl(cycloheptatriene)molybdenum] on a layer of each inhibitor on amorphous SiO₂ with 4.1 OH per nm²", "what_changes": "the inhibitor"}], "method": {"slab": "The slab was cut from a glass that the learned potential PET-MAD-S 1.6 quenched from the melt, and that r²SCAN+rVV10 relaxed to zero stress. Its lower part is held, and the cut bonds there are capped with H or OH. That potential chose which silanols to condense, and annealed the top, and r²SCAN+rVV10 then chose among several forms. Learned potentials proposed the layer's packing. For this record DFT relaxed all but the 34 held atoms of the slab's 126 (Si₂₉C₁₀H₂₂O₆₅), in a periodic cell of 12.05 by 12.04 Å at 91° (1.45 nm²) that is 30 Å high. Those atoms and that height are the full layer's.", "dft": "Plane-wave PAW DFT, with a cutoff of 540 eV (around which the plane waves fade out), the Γ point alone, Gaussian smearing of 0.01 eV and a dipole correction. Each gas is one molecule in a box, at the same cutoff. Structures were converged on r²SCAN+rVV10's own forces, to 0.05 eV/Å, or at worst 0.1, unless a doubt says otherwise, by our optimiser, in which a learned potential only chooses the next point. Each energy is then a single point with a search for lower electronic states, magnetic ones included. The values in HSE06-D3(BJ), optB88-vdW, rev-vdW-DF2 and ωB97M-V are such single points on r²SCAN+rVV10's structures, and not those methods' own minima or saddles.", "search": "The structures were proposed by the potential PET-MAD (PET-MAD-S 1.6, learned from r²SCAN without spin), with D3(BJ) added. For binding, the whole precursor was dropped on the layer from up to 32 starts, and the lowest were briefly annealed with the layer. A reaction's own start counts as bound too, unless the potential's way in to it has a hump that would hinder it. A lower start behind such a hump is noted, or listed as a reaction if it binds by over 1.8 eV. Each search's energies count from the lowest, in DFT, of a few forms of the layer alone, among them any lower one that it had itself made. These reactions were searched, unless a note says otherwise: the sort that is fastest on the clean face and up to two others, at the roomiest places that the layer leaves, and the likeliest of a few sorts of attack on the inhibitor. For each, the precursor was lowered into the layer from up to 32 starts, held with its bonds half made, and annealed. The lowest structures were climbed to saddles, or scanned along those bonds. Where the top was low, the precursor was also drawn back out by stages, to look for a higher point on its way in. DFT then converged the best path's top and its products, but didn't follow the path between them. A saddle has a negative curvature in DFT along the reacting bonds, and may have soft unstable motions besides. Where none was reached, the top is a structure that springs held, without the springs' energy, which can lie above or below the true saddle. Where the way in has a top too, the values are for the one whose free energy at 500 K is estimated to be higher, and each rate takes whichever is higher by its own method and temperature. A second learned potential also annealed some of the best structures, and its structure is used where DFT found that clearly lower. A lower pose or path, or another reaction altogether, may exist.", "states": "All of these are r²SCAN+rVV10's, unless a key names another method. An atom's number is its place in the cell, and a bonded neighbour is any atom within about 1.3 times the sum of the covalent radii, which at a saddle can be a mere contact. Energies count from the surface before the step, with any arriving gas far away. A slab's gap and edges are those of the whole thin slab at its k-points, surface states and underside included, so they aren't the material's own. The dipole is the whole cell's, and is positive where its positive end is on top. The room above a site is the mean distance to the inhibitors' nearest heavy atom from points 1.5, 3 and 4.5 Å above it, each counted up to 6 Å. Positions are those of the precursor and the atoms that hold it, with the vacuum along +z.", "rates": "Rates are by transition-state theory, from each named method's energies on r²SCAN+rVV10's structures, with a value for each temperature. The spread is the range of the methods' logarithms. rev-vdW-DF2 and optB88-vdW are close kin, so their agreement shows little. Gases are ideal, with their translation, rigid rotation, symmetry number and spin. Calculated vibrations are r²SCAN+rVV10's harmonic ones, of the whole molecule and of the surface's light atoms that it engages. A small imaginary one counts as real, and any under 50 cm⁻¹ is raised to that. Estimated vibrations come from a rule of ours, which turns a gas's rigid motions into soft vibrations and is fitted to calculated ones, so their prefactors are only typical ones. On 919 calculated states, most of them outside that fit, it misses the free energy's thermal part by 12% on average (about 13-fold in a rate at 280 °C), and by far more with bulky ligands, so it's shifted to match a like calculated state where there is one. For a bulky precursor that is bonded or reacting on an insulator's layer, that shift instead comes from fits of ours to how tightly its structure is held, made on about 4,000 calculated states. With each face left out in turn, they miss those states' thermal part by 5% on average (about threefold in a rate at 250 °C). They're less sure in the most crowded states, and at a top that is no saddle. Every site is taken to cover 0.2 nm², to match the calculated one, to ignore its neighbours and to trap each molecule that strikes it while it's empty. Desorption follows from that by detailed balance. “At once” marks a constant over kT/h, about 10¹³ s⁻¹, where this theory fails and no spread is given. A reaction's rate is how fast an unreacted site is converted for good, if that were its only reaction. A product can fall back until its by-product leaves, or until a further step uses it up, which is assumed to take a second. Only the time that a site spends unreacted is counted, so a rate can exceed that step's. The rate includes the wait for a molecule, so it can't exceed the collisions, and methods that all reach that limit may still differ on the barrier. Tunnelling, other conformers and a weakly bound molecule's free gliding are left out, so the spread isn't the whole error. These are single steps on an ideal face, and not rates of growth."}, "known_errors": ["This method's transition states missed our check against measurements: r²SCAN+rVV10 put 18 of 19, mostly of small molecules on silicon and metals, lower against the gas than experiments do, and was off by 0.38 eV on average (76% of their mean size, or 3.7 decades in a rate at 250 °C), and rev-vdW-DF2 by 0.30 eV (59%). A second check judged r²SCAN+rVV10's mean errors by pass marks that we fixed beforehand. Its measurements are mostly of small molecules, and its desorptions mostly of weakly bound ones, near 200 K. The 55 free-energy barriers to desorption from metals were 22% off, mostly too high, which passes, but is no better than guessing one value for all (rev-vdW-DF2 was 30% off, mostly too low, and misses). Without Au and Ag r²SCAN+rVV10's error is 32%, which would miss. The 31 on bare oxides and graphite were 18% off, which passes (rev-vdW-DF2 was 29% off, and misses). The 20 prefactors of desorption were 1.5 decades off, mostly too high, which only just passes, but is no better than guessing one value for all. The 16 free-energy barriers to a first reaction on metals were 26% off, mostly too low, which misses (rev-vdW-DF2 was 26% off, mostly too low, and misses). The 14 free-energy barriers to a layer's decomposition on metals were 51% off, mostly too high, which misses, and is no better than guessing one value for all (rev-vdW-DF2 was 50% off, and misses). The worst was four times too high, in a perfect layer that left its fragments no free site, and 3 more layers gave no value. The 10 chances that a precursor reacts at a collision were 4.2 decades off, too high in 8, which misses, and is no better than guessing one value for all (rev-vdW-DF2 was 4.0 decades off, too high in 8, and misses). About half of those references are our estimates from the dose that saturates a face, whereas the calculation is for its best site. The 12 chances that H₂ or CH₄ reacts at a collision with a metal were 1.6 decades off, too high in 12, which passes (rev-vdW-DF2 was 1.0 decades off, too high in 10, and passes). The 43 full layers' densities were 27% off, which misses. On metals the outcome was right for 42 of 43 molecules that react on heating, and 18 of 27 that leave whole, which misses. Another 5 of its slowest cases hadn't ended. No rate was checked for a precursor of Mo, Ru or Hf, on a native oxide, or for any precursor on a layer.", "The layer is one packing in a small periodic cell, on an ideal slab, and a missing molecule repeats in every cell. A real layer has a range of gaps, and boundaries and dirt, and can spread aside to make room. A co-reactant can also change it, as by hydrolysing a silane's remaining ligands. So these numbers don't say whether a real film grows. No barrier in a layer has been checked against a measurement.", "Forty cases on layers were searched again, from another seed and with twice the effort. In r²SCAN+rVV10, 76 bound states moved by 0.06 eV on average (5% of the binding), and three were lower by 0.2 to 0.9 eV. 126 reactions' tops moved by 0.15 eV (13% of their mean distance from the gas's level): 12 were lower by 0.2 to 1.3 eV, and 14 higher by 0.2 to 1.0. So the fastest rate at 250 °C moved over a hundredfold on 17 of 75 faces. Both searches share their potentials and their rules for sites, and can miss the same path.", "Outside the rates, energies are electronic ones, extrapolated to no smearing, with no zero-point, thermal or entropy terms and no spin–orbit coupling. They hold for this slab and coverage, and the slab's size wasn't varied for this case.", "These are calculated steps on ideal slabs, and no forecast of whether or where a film grows, even where the methods agree. A rule that we built on such steps called 22 of 50 published cases of selective deposition rightly (44%), where always saying “no selectivity” gets 25.", "The SiO₂ slab isn't in its lowest form. The values here count from the slab as it was prepared, unless they say otherwise."], "doubts": ["This is one patch of 1.5 nm² of one glass, whose sites differ from each other and from other patches'. It has strained small rings, and hollows about 5 Å deep."], "on_the_full_layer": {"doubts": ["Some of these results are doubtful; see the notes after them."], "the_layer_alone": {"room_above_the_roomiest_site_Å": 3.6, "gap_eV": {"r²SCAN+rVV10": 5.3, "HSE06-D3(BJ)": 6.63}, "band_edges_from_the_vacuum_eV": {"r²SCAN+rVV10": {"highest_filled": -6.75, "lowest_empty": -1.45}, "HSE06-D3(BJ)": {"highest_filled": -7.69, "lowest_empty": -1.06}}, "dipole_e_Å": -0.03}, "binding": {"value": {"quantity": "adsorption energy of the whole precursor, which is negative where it binds", "eV": {"r²SCAN+rVV10": -0.75, "HSE06-D3(BJ)": -0.78, "optB88-vdW": -0.95, "rev-vdW-DF2": -0.64, "ωB97M-V": -0.81}, "agreement": "The slab's 5 methods with dispersion agree on the sign, and span 0.31 eV, or 41% of r²SCAN+rVV10's value."}, "held_by": "no bond or hydrogen bond, going by distances", "shortest_distances_Å": {"its O to an inhibitor's H": 2.3}, "height_of_its_Mo_above_the_undisturbed_layer's_highest_heavy_atom_Å": 0.5, "bader_charge_of_the_bound_molecule_e": 0.0}, "reactions": [{"sort": "addition of the face's O–H to its cht ligand and its Mo", "equation": "O–H* + Mo(cht)(CO)₃ → O–Mo(CO)₃(cht·H)*"}, {"sort": "loss of its CO to the gas", "equation": "Mo(cht)(CO)₃ → Mo(cht)(CO)₂* + CO"}, {"sort": "an attack at a lone pair of the inhibitor's O", "equation": "[C₂H₃O₂]* + Mo(cht)(CO)₃ → [C₂H₃O₂]Mo(cht)(CO)₂* + CO", "outcome": "DFT converged a saddle. On the way in between the inhibitors, the potential found no hump that lay above both its own top of the reaction and a level 1.1 eV under the gas.", "doubts": ["Some of these results are doubtful; see the notes after them."], "values": [{"quantity": "energy of the saddle, from the layer and the gas apart", "eV": {"r²SCAN+rVV10": 0.81, "HSE06-D3(BJ)": 0.87, "optB88-vdW": 0.6, "rev-vdW-DF2": 0.91, "ωB97M-V": 0.74}, "agreement": "The slab's 5 methods with dispersion agree on the sign, and span 0.31 eV, or 38% of r²SCAN+rVV10's value."}, {"quantity": "barrier, from the bound precursor to the saddle", "eV": {"r²SCAN+rVV10": 1.56, "HSE06-D3(BJ)": 1.64, "optB88-vdW": 1.55, "rev-vdW-DF2": 1.54, "ωB97M-V": 1.55}, "agreement": "The slab's 5 methods with dispersion span 0.10 eV, or 6% of r²SCAN+rVV10's value."}, {"quantity": "reaction energy with all the products on the surface, from the layer and the gas apart", "eV": {"r²SCAN+rVV10": 0.5, "HSE06-D3(BJ)": 0.41, "optB88-vdW": 0.22, "rev-vdW-DF2": 0.58, "ωB97M-V": 0.19}, "agreement": "The slab's 5 methods with dispersion agree on the sign, and span 0.39 eV, or 78% of r²SCAN+rVV10's value."}, {"quantity": "reaction energy with its last product in the gas, from the layer and the gas apart", "eV": {"r²SCAN+rVV10": 0.74, "HSE06-D3(BJ)": 0.7, "optB88-vdW": 0.58, "rev-vdW-DF2": 0.83, "ωB97M-V": 0.45}, "agreement": "The slab's 5 methods with dispersion agree on the sign, and span 0.38 eV, or 51% of r²SCAN+rVV10's value."}], "states": [{"state": "the reaction's top", "energy_eV": 0.81, "lengths_Å": {"Mo127–O95": 2.32, "Mo127–C143": 2.57}, "height_of_its_Mo_above_the_undisturbed_layer's_highest_heavy_atom_Å": 0.6, "bonded_neighbours_Å": {"O95": "C93 1.21, Mo127 2.32", "Mo127": "9 C at 1.92 to 2.67, O95 2.32", "C143": "O144 1.14, Mo127 2.57"}, "bader_charges_e": {"O95": -1.25, "Mo127": 1.44, "C143": 1.04}, "gap_eV": {"r²SCAN+rVV10": 2.33, "HSE06-D3(BJ)": 2.99}, "dipole_e_Å": -0.56}, {"state": "the products on the surface", "energy_eV": 0.5, "lengths_Å": {"Mo127–O95": 2.19, "Mo127–C143": 6.16}, "height_of_its_Mo_above_the_undisturbed_layer's_highest_heavy_atom_Å": 0.4, "bonded_neighbours_Å": {"O95": "C93 1.22, Mo127 2.19", "Mo127": "8 C at 1.92 to 2.57, O95 2.19", "C143": "O144 1.13"}, "bader_charges_e": {"O95": -1.25, "Mo127": 1.41, "C143": 1.22}, "gap_eV": {"r²SCAN+rVV10": 2.24, "HSE06-D3(BJ)": 3.04}, "dipole_e_Å": -0.57}, {"state": "the surface without what leaves", "energy_eV": 0.74, "lengths_Å": {"Mo127–O95": 2.2}, "height_of_its_Mo_above_the_undisturbed_layer's_highest_heavy_atom_Å": 0.5, "bonded_neighbours_Å": {"O95": "C93 1.22, Mo127 2.20", "Mo127": "8 C at 1.92 to 2.56, O95 2.20"}, "bader_charges_e": {"O95": -1.25, "Mo127": 1.41}, "gap_eV": {"r²SCAN+rVV10": 2.28, "HSE06-D3(BJ)": 3.09}, "dipole_e_Å": -0.5}], "positions_Å": {"the reaction's top": "C93 6.03 5.67 15.75; O95 5.52 5.67 16.85; Mo127 5.67 6.42 19.05; C128 5.72 9.38 19.07; C129 5.00 8.74 17.91; C130 3.93 7.91 18.05; C131 3.42 7.28 19.24; C132 4.01 7.20 20.51; C133 5.30 7.63 20.91; C134 6.20 8.33 20.06; H135 6.58 9.94 18.70; H136 5.07 10.11 19.57; H137 5.28 9.04 16.91; H138 3.43 7.60 17.13; H139 2.49 6.74 19.12; H140 3.47 6.60 21.23; H141 5.64 7.30 21.89; H142 7.19 8.49 20.47; C143 4.09 4.41 18.90; O144 3.44 3.83 19.65; C145 6.30 5.06 20.25; O146 6.67 4.27 21.02; C147 7.60 6.55 18.68; O148 8.74 6.72 18.57"}, "notes_on_the_results": {"doubts": ["Its saddle wasn't followed down to the reactants and the products."]}}], "rates": {"celsius": [150, 250, 350], "gas_pressure_Pa": 10, "log10_collisions_with_a_site_per_second": [4.2, 4.1, 4.1], "the_whole_molecule": {"vibrations": "estimated", "entropy_of_adsorption_J_per_mol_K_at_250_C_and_1_bar": -192, "desorption": {"log10_prefactor_per_second_at_250_C": 17.9, "arrhenius_activation_energy_eV_at_250_C": {"r²SCAN+rVV10": 0.64, "rev-vdW-DF2": 0.52, "optB88-vdW": 0.84, "HSE06-D3(BJ)": 0.66, "ωB97M-V": 0.69}, "log10_rate_constant_per_second": {"r²SCAN+rVV10": [10.3, 11.8, 12.8], "rev-vdW-DF2": [11.7, 12.9, "at once"], "optB88-vdW": [7.9, 9.8, 11.1], "HSE06-D3(BJ)": [10.0, 11.5, 12.6], "ωB97M-V": [9.7, 11.3, 12.3], "spread": [3.8, 3.1, null]}}, "log10_share_of_sites_taken_if_it_did_not_react": {"r²SCAN+rVV10": [-6.1, -7.6, -8.6], "rev-vdW-DF2": [-7.5, -8.7, -9.6], "optB88-vdW": [-3.7, -5.7, -7.0], "HSE06-D3(BJ)": [-5.8, -7.4, -8.5], "ωB97M-V": [-5.5, -7.1, -8.2], "spread": [3.8, 3.0, 2.6]}}, "reactions": [{"equation": "O–H* + Mo(cht)(CO)₃ → O–Mo(CO)₃(cht·H)*"}, {"equation": "Mo(cht)(CO)₃ → Mo(cht)(CO)₂* + CO"}, {"equation": "[C₂H₃O₂]* + Mo(cht)(CO)₃ → [C₂H₃O₂]Mo(cht)(CO)₂* + CO, where the inhibitor's group is in square brackets", "vibrations": "calculated and estimated", "over_its_transition_state_from_the_bound_molecule": {"log10_prefactor_per_second_at_250_C": 13.2, "arrhenius_activation_energy_eV_at_250_C": {"r²SCAN+rVV10": 1.53, "rev-vdW-DF2": 1.51, "optB88-vdW": 1.52, "HSE06-D3(BJ)": 1.61, "ωB97M-V": 1.52}, "log10_rate_constant_per_second": {"r²SCAN+rVV10": [-5.0, -1.5, 0.8], "rev-vdW-DF2": [-4.8, -1.4, 0.9], "optB88-vdW": [-5.0, -1.5, 0.9], "HSE06-D3(BJ)": [-6.0, -2.3, 0.1], "ωB97M-V": [-4.9, -1.5, 0.9], "spread": [1.2, 0.9, 0.8]}}, "log10_reverse_rate_constant_per_second": {"r²SCAN+rVV10": [9.5, 10.1, 10.6], "rev-vdW-DF2": [9.3, 10.0, 10.4], "optB88-vdW": [8.6, 9.4, 10.0], "HSE06-D3(BJ)": [7.7, 8.7, 9.4], "ωB97M-V": [6.5, 7.7, 8.6], "spread": [3.0, 2.4, 2.0]}, "desorption_of_its_by_product": {"log10_rate_constant_per_second": {"r²SCAN+rVV10": ["at once", "at once", "at once"], "rev-vdW-DF2": ["at once", "at once", "at once"], "optB88-vdW": [11.8, 12.4, 12.8], "HSE06-D3(BJ)": [12.6, "at once", "at once"], "ωB97M-V": ["at once", "at once", "at once"]}}, "log10_chance_that_a_colliding_molecule_reacts_before_it_leaves": {"r²SCAN+rVV10": [-15.3, -13.3, -11.9], "rev-vdW-DF2": [-16.5, -14.3, -12.7], "optB88-vdW": [-12.9, -11.3, -10.3], "HSE06-D3(BJ)": [-16.0, -13.9, -12.4], "ωB97M-V": [-14.6, -12.7, -11.4], "spread": [3.6, 3.0, 2.4]}, "log10_rate_per_site_per_second_if_it_were_the_only_reaction": {"r²SCAN+rVV10": [-11.1, -9.2, -7.8], "rev-vdW-DF2": [-12.3, -10.1, -8.6], "optB88-vdW": [-8.7, -7.2, -6.2], "HSE06-D3(BJ)": [-11.8, -9.7, -8.3], "ωB97M-V": [-10.4, -8.6, -7.3], "spread": [3.6, 2.9, 2.4]}}]}, "notes_on_the_results": {"doubts": ["D3's coefficients for Mo switch near these structures, by a step of about 0.10 eV for each such atom, so HSE06-D3(BJ)'s values are less sure."]}}, "on_the_layer_with_one_molecule_missing": {"the_layer_alone": {"room_above_the_roomiest_site_Å": 5.2, "gap_eV": {"r²SCAN+rVV10": 5.16, "HSE06-D3(BJ)": 6.57}, "band_edges_from_the_vacuum_eV": {"r²SCAN+rVV10": {"highest_filled": -7.01, "lowest_empty": -1.85}, "HSE06-D3(BJ)": {"highest_filled": -7.95, "lowest_empty": -1.38}}, "dipole_e_Å": -0.27}, "binding": {"value": {"quantity": "adsorption energy of the whole precursor, which is negative where it binds", "eV": {"r²SCAN+rVV10": -0.78, "HSE06-D3(BJ)": -0.85, "optB88-vdW": -1.0, "rev-vdW-DF2": -0.69, "ωB97M-V": -0.83}, "agreement": "The slab's 5 methods with dispersion agree on the sign, and span 0.31 eV, or 40% of r²SCAN+rVV10's value."}, "held_by": "no bond or hydrogen bond, going by distances", "shortest_distances_Å": {"its H to an inhibitor's O": 2.36}, "height_of_its_Mo_above_the_undisturbed_layer's_highest_heavy_atom_Å": 0.1, "bader_charge_of_the_bound_molecule_e": 0.0}, "reactions": [{"sort": "addition of the face's O–H to its cht ligand and its Mo", "equation": "O–H* + Mo(cht)(CO)₃ → O–Mo(CO)₃(cht·H)*", "outcome": "DFT converged a saddle, which in the learned potential leads from the whole precursor to the products. On the way in between the inhibitors, the potential found no hump that lay above both its own top of the reaction and a level 1.1 eV under the gas.", "values": [{"quantity": "energy of the saddle, from the layer and the gas apart", "eV": {"r²SCAN+rVV10": 0.37, "HSE06-D3(BJ)": 0.48, "optB88-vdW": 0.15, "rev-vdW-DF2": 0.48, "ωB97M-V": 0.65}, "agreement": "The slab's 5 methods with dispersion agree on the sign, and span 0.50 eV, or 135% of r²SCAN+rVV10's value."}, {"quantity": "barrier, from the bound precursor to the saddle", "eV": {"r²SCAN+rVV10": 1.15, "HSE06-D3(BJ)": 1.34, "optB88-vdW": 1.15, "rev-vdW-DF2": 1.18, "ωB97M-V": 1.49}, "agreement": "The slab's 5 methods with dispersion span 0.34 eV, or 30% of r²SCAN+rVV10's value."}, {"quantity": "that top less the same reaction's on the clean face, each from its own reactants apart, in its own cell and at its own best site, which needn't be the same one", "eV": {"r²SCAN+rVV10": 0.32, "HSE06-D3(BJ)": 0.51, "optB88-vdW": 0.4, "rev-vdW-DF2": 0.44, "ωB97M-V": 0.62}, "agreement": "The slab's 5 methods with dispersion agree on the sign, and span 0.30 eV, or 94% of r²SCAN+rVV10's value."}, {"quantity": "reaction energy with all the products on the surface, from the layer and the gas apart", "eV": {"r²SCAN+rVV10": -0.4, "HSE06-D3(BJ)": -0.38, "optB88-vdW": -0.7, "rev-vdW-DF2": -0.29, "ωB97M-V": -0.52}, "agreement": "The slab's 5 methods with dispersion agree on the sign, and span 0.41 eV, or 102% of r²SCAN+rVV10's value."}], "states": [{"state": "the reaction's top", "energy_eV": 0.37, "lengths_Å": {"H91–C124": 1.37, "Mo122–O90": 2.24, "O90–H91": 1.21, "Mo122–C124": 3.31}, "height_of_its_Mo_above_the_undisturbed_layer's_highest_heavy_atom_Å": -0.6, "bonded_neighbours_Å": {"O90": "H91 1.21, Si71 1.61, Mo122 2.24", "H91": "O90 1.21, C124 1.37", "C124": "H132 1.09, H91 1.37, C125 1.39, C123 1.51"}, "bader_charges_e": {"O90": -1.46, "H91": 0.44, "Mo122": 1.49, "C124": -0.14}, "gap_eV": {"r²SCAN+rVV10": 2.34, "HSE06-D3(BJ)": 3.05}, "dipole_e_Å": -0.36}, {"state": "the products on the surface", "energy_eV": -0.4, "lengths_Å": {"H91–C124": 1.09, "Mo122–O90": 2.11, "O90–H91": 2.27, "Mo122–C124": 3.18}, "height_of_its_Mo_above_the_undisturbed_layer's_highest_heavy_atom_Å": -0.8, "bonded_neighbours_Å": {"O90": "Si71 1.56, Mo122 2.11", "H91": "C124 1.09", "Mo122": "8 C at 1.97 to 2.57, O90 2.11", "C124": "H91 1.09, H132 1.10, C125 1.49, C123 1.52"}, "bader_charges_e": {"O90": -1.53, "H91": 0.05, "Mo122": 1.62, "C124": 0.07}, "gap_eV": {"r²SCAN+rVV10": 2.42, "HSE06-D3(BJ)": 3.24}, "dipole_e_Å": -0.09}]}, {"sort": "loss of its CO to the gas", "equation": "Mo(cht)(CO)₃ → Mo(cht)(CO)₂* + CO"}, {"sort": "an attack at a lone pair of the inhibitor's O", "equation": "[C₂H₃O₂]* + Mo(cht)(CO)₃ → [C₂H₃O₂]Mo(cht)(CO)₂* + CO", "outcome": "DFT converged a saddle. On the way in between the inhibitors, the potential found no hump that lay above both its own top of the reaction and a level 1.1 eV under the gas.", "doubts": ["Some of these results are doubtful; see the notes after them."], "values": [{"quantity": "energy of the saddle, from the layer and the gas apart", "eV": {"r²SCAN+rVV10": 0.86, "HSE06-D3(BJ)": 0.93, "optB88-vdW": 0.68, "rev-vdW-DF2": 0.96, "ωB97M-V": 0.79}, "agreement": "The slab's 5 methods with dispersion agree on the sign, and span 0.28 eV, or 33% of r²SCAN+rVV10's value."}, {"quantity": "barrier, from the bound precursor to the saddle", "eV": {"r²SCAN+rVV10": 1.64, "HSE06-D3(BJ)": 1.79, "optB88-vdW": 1.68, "rev-vdW-DF2": 1.65, "ωB97M-V": 1.62}, "agreement": "The slab's 5 methods with dispersion span 0.17 eV, or 10% of r²SCAN+rVV10's value."}, {"quantity": "reaction energy with all the products on the surface, from the layer and the gas apart", "eV": {"r²SCAN+rVV10": 0.57, "HSE06-D3(BJ)": 0.53, "optB88-vdW": 0.33, "rev-vdW-DF2": 0.68, "ωB97M-V": 0.27}, "agreement": "The slab's 5 methods with dispersion agree on the sign, and span 0.41 eV, or 72% of r²SCAN+rVV10's value."}, {"quantity": "reaction energy with its last product in the gas, from the layer and the gas apart", "eV": {"r²SCAN+rVV10": 0.8, "HSE06-D3(BJ)": 0.78, "optB88-vdW": 0.64, "rev-vdW-DF2": 0.88, "ωB97M-V": 0.5}, "agreement": "The slab's 5 methods with dispersion agree on the sign, and span 0.38 eV, or 48% of r²SCAN+rVV10's value."}], "states": [{"state": "the reaction's top", "energy_eV": 0.86, "lengths_Å": {"Mo122–O97": 2.35, "Mo122–C138": 2.59}, "height_of_its_Mo_above_the_undisturbed_layer's_highest_heavy_atom_Å": 0.7, "bonded_neighbours_Å": {"O97": "C95 1.21, Mo122 2.35", "Mo122": "9 C at 1.92 to 2.65, O97 2.35", "C138": "O139 1.14, Mo122 2.59"}, "bader_charges_e": {"O97": -1.24, "Mo122": 1.43, "C138": 1.04}, "gap_eV": {"r²SCAN+rVV10": 2.34, "HSE06-D3(BJ)": 3.01}, "dipole_e_Å": -0.71}, {"state": "the products on the surface", "energy_eV": 0.57, "lengths_Å": {"Mo122–O97": 2.2, "Mo122–C138": 6.34}, "height_of_its_Mo_above_the_undisturbed_layer's_highest_heavy_atom_Å": 0.5, "bonded_neighbours_Å": {"O97": "C95 1.22, Mo122 2.20", "Mo122": "8 C at 1.92 to 2.55, O97 2.20", "C138": "O139 1.13"}, "bader_charges_e": {"O97": -1.25, "Mo122": 1.4, "C138": 1.22}, "gap_eV": {"r²SCAN+rVV10": 2.21, "HSE06-D3(BJ)": 3.03}, "dipole_e_Å": -0.73}, {"state": "the surface without what leaves", "energy_eV": 0.8, "lengths_Å": {"Mo122–O97": 2.2}, "height_of_its_Mo_above_the_undisturbed_layer's_highest_heavy_atom_Å": 0.5, "bonded_neighbours_Å": {"O97": "C95 1.22, Mo122 2.20", "Mo122": "8 C at 1.93 to 2.56, O97 2.20"}, "bader_charges_e": {"O97": -1.25, "Mo122": 1.4}, "gap_eV": {"r²SCAN+rVV10": 2.25, "HSE06-D3(BJ)": 3.06}, "dipole_e_Å": -0.68}], "positions_Å": {"the reaction's top": "C95 6.07 5.69 15.83; O97 5.59 5.71 16.95; Mo122 5.96 6.49 19.14; C123 6.06 9.44 19.14; C124 5.25 8.81 18.05; C125 4.17 8.00 18.28; C126 3.75 7.40 19.52; C127 4.45 7.31 20.74; C128 5.77 7.71 21.02; C129 6.60 8.39 20.09; H130 6.89 9.99 18.71; H131 5.45 10.18 19.69; H132 5.44 9.09 17.02; H133 3.59 7.68 17.42; H134 2.80 6.87 19.48; H135 3.95 6.73 21.51; H136 6.18 7.39 21.97; H137 7.63 8.53 20.42; C138 4.30 4.50 19.12; O139 3.69 3.97 19.93; C140 6.63 5.13 20.30; O141 7.05 4.34 21.05; C142 7.85 6.54 18.62; O143 8.98 6.64 18.41"}, "notes_on_the_results": {"doubts": ["Its saddle wasn't followed down to the reactants and the products."]}}], "rates": {"celsius": [150, 250, 350], "gas_pressure_Pa": 10, "log10_collisions_with_a_site_per_second": [4.2, 4.1, 4.1], "the_whole_molecule": {"vibrations": "estimated", "entropy_of_adsorption_J_per_mol_K_at_250_C_and_1_bar": -192, "desorption": {"log10_prefactor_per_second_at_250_C": 17.9, "arrhenius_activation_energy_eV_at_250_C": {"r²SCAN+rVV10": 0.67, "rev-vdW-DF2": 0.58, "optB88-vdW": 0.89, "HSE06-D3(BJ)": 0.74, "ωB97M-V": 0.72}, "log10_rate_constant_per_second": {"r²SCAN+rVV10": [9.9, 11.5, 12.5], "rev-vdW-DF2": [11.0, 12.4, "at once"], "optB88-vdW": [7.3, 9.4, 10.7], "HSE06-D3(BJ)": [9.1, 10.8, 11.9], "ωB97M-V": [9.4, 11.0, 12.1], "spread": [3.7, 3.0, null]}}, "log10_share_of_sites_taken_if_it_did_not_react": {"r²SCAN+rVV10": [-5.7, -7.3, -8.4], "rev-vdW-DF2": [-6.8, -8.2, -9.1], "optB88-vdW": [-3.2, -5.2, -6.6], "HSE06-D3(BJ)": [-4.9, -6.7, -7.8], "ωB97M-V": [-5.2, -6.9, -8.0], "spread": [3.6, 3.0, 2.5]}}, "reactions": [{"equation": "O–H* + Mo(cht)(CO)₃ → O–Mo(CO)₃(cht·H)*", "note": "By r²SCAN+rVV10 at 150 °C its product mostly falls back, so its rate rests on the assumed further step, and would be higher if that is quicker.", "vibrations": "calculated and estimated", "over_its_transition_state_from_the_bound_molecule": {"log10_prefactor_per_second_at_250_C": 11.6, "arrhenius_activation_energy_eV_at_250_C": {"r²SCAN+rVV10": 1.04, "rev-vdW-DF2": 1.06, "optB88-vdW": 1.03, "HSE06-D3(BJ)": 1.22, "ωB97M-V": 1.37}, "log10_rate_constant_per_second": {"r²SCAN+rVV10": [-0.8, 1.6, 3.2], "rev-vdW-DF2": [-1.1, 1.3, 3.0], "optB88-vdW": [-0.7, 1.6, 3.2], "HSE06-D3(BJ)": [-3.0, -0.2, 1.7], "ωB97M-V": [-4.8, -1.6, 0.5], "spread": [4.1, 3.2, 2.7]}}, "log10_reverse_rate_constant_per_second": {"r²SCAN+rVV10": [5.0, 6.5, 7.5], "rev-vdW-DF2": [4.9, 6.4, 7.4], "optB88-vdW": [4.0, 5.7, 6.8], "HSE06-D3(BJ)": [3.9, 5.6, 6.7], "ωB97M-V": [0.1, 2.5, 4.2], "spread": [4.9, 4.0, 3.3]}, "log10_rate_of_first_reaching_its_product_per_site_per_second": {"r²SCAN+rVV10": [-6.5, -5.8, -5.2], "rev-vdW-DF2": [-7.9, -6.9, -6.2], "optB88-vdW": [-3.9, -3.6, -3.4], "HSE06-D3(BJ)": [-7.9, -6.9, -6.1], "ωB97M-V": [-9.9, -8.5, -7.5], "spread": [6.0, 4.9, 4.1]}, "log10_rate_per_site_per_second_if_it_were_the_only_reaction": {"r²SCAN+rVV10": [-11.5, -12.2, -12.7], "rev-vdW-DF2": [-12.8, -13.3, -13.6], "optB88-vdW": [-7.9, -9.3, -10.2], "HSE06-D3(BJ)": [-11.7, -12.4, -12.9], "ωB97M-V": [-10.3, -11.0, -11.7], "spread": [4.9, 4.0, 3.4]}}, {"equation": "Mo(cht)(CO)₃ → Mo(cht)(CO)₂* + CO"}, {"equation": "[C₂H₃O₂]* + Mo(cht)(CO)₃ → [C₂H₃O₂]Mo(cht)(CO)₂* + CO, where the inhibitor's group is in square brackets", "vibrations": "calculated and estimated", "over_its_transition_state_from_the_bound_molecule": {"log10_prefactor_per_second_at_250_C": 13.1, "arrhenius_activation_energy_eV_at_250_C": {"r²SCAN+rVV10": 1.61, "rev-vdW-DF2": 1.62, "optB88-vdW": 1.65, "HSE06-D3(BJ)": 1.76, "ωB97M-V": 1.59}, "log10_rate_constant_per_second": {"r²SCAN+rVV10": [-6.1, -2.4, 0.1], "rev-vdW-DF2": [-6.2, -2.5, 0.0], "optB88-vdW": [-6.5, -2.8, -0.2], "HSE06-D3(BJ)": [-7.8, -3.8, -1.1], "ωB97M-V": [-5.8, -2.2, 0.3], "spread": [2.0, 1.6, 1.4]}}, "log10_reverse_rate_constant_per_second": {"r²SCAN+rVV10": [9.6, 10.2, 10.7], "rev-vdW-DF2": [9.7, 10.3, 10.7], "optB88-vdW": [8.9, 9.6, 10.2], "HSE06-D3(BJ)": [8.2, 9.1, 9.7], "ωB97M-V": [6.9, 8.0, 8.8], "spread": [2.8, 2.3, 1.9]}, "desorption_of_its_by_product": {"log10_rate_constant_per_second": {"r²SCAN+rVV10": ["at once", "at once", "at once"], "rev-vdW-DF2": ["at once", "at once", "at once"], "optB88-vdW": [12.3, 12.8, "at once"], "HSE06-D3(BJ)": ["at once", "at once", "at once"], "ωB97M-V": ["at once", "at once", "at once"]}}, "log10_chance_that_a_colliding_molecule_reacts_before_it_leaves": {"r²SCAN+rVV10": [-16.0, -13.9, -12.4], "rev-vdW-DF2": [-17.2, -14.9, -13.3], "optB88-vdW": [-13.9, -12.2, -11.0], "HSE06-D3(BJ)": [-16.9, -14.6, -13.0], "ωB97M-V": [-15.2, -13.2, -11.8], "spread": [3.3, 2.7, 2.3]}, "log10_rate_per_site_per_second_if_it_were_the_only_reaction": {"r²SCAN+rVV10": [-11.8, -9.8, -8.3], "rev-vdW-DF2": [-13.0, -10.7, -9.1], "optB88-vdW": [-9.7, -8.0, -6.9], "HSE06-D3(BJ)": [-12.7, -10.5, -8.9], "ωB97M-V": [-11.0, -9.1, -7.7], "spread": [3.3, 2.7, 2.2]}}]}}, "run_times": ["annealing of the layer with the learned potential PET-MAD and D3(BJ), 2 runs (121 to 126 atoms): 353 to 488 s each on 16 vCPUs (AMD EPYC).", "search for the precursor's poses on the layer with the learned potential PET-MAD and D3(BJ), 2 runs (143 to 148 atoms): 829 to 854 s each on 16 vCPUs (AMD EPYC, Intel Xeon).", "search for the precursor's reaction in the layer with the learned potential PET-MAD and D3(BJ), 6 runs (143 to 148 atoms): 2,334 to 3,353 s each on 16 vCPUs (AMD EPYC, Intel Xeon).", "r²SCAN+rVV10 relaxation of a molecule in the DFT code, with the learned potential PET-MAD choosing the steps (22 atoms): 38 s on 16 vCPUs (AMD EPYC).", "r²SCAN+rVV10 single point of a molecule in the DFT code, with a search for lower electronic states (22 atoms): 77 s on 16 vCPUs (AMD EPYC).", "r²SCAN+rVV10 relaxation, with the learned potential PET-MAD choosing the steps, 25 runs (121 to 148 atoms): 30 to 402 s each on 16 vCPUs (AMD EPYC, Intel Xeon).", "anneals by molecular dynamics, and relaxations with a learned potential, and not DFT, 10 runs (143 to 148 atoms): 60 to 198 s each on one shared H100.", "r²SCAN+rVV10 single point, with a search for lower electronic states, 19 runs (121 to 148 atoms): 74 to 315 s each on 16 vCPUs (AMD EPYC, Intel Xeon).", "r²SCAN+rVV10 search for a saddle in the DFT code, with the learned potential PET-MAD choosing the steps, 10 runs (143 to 148 atoms): 116 to 1,665 s each on 16 vCPUs (AMD EPYC, Intel Xeon).", "r²SCAN+rVV10 relaxation of a molecule in the DFT code, with the learned potential PET-MAD choosing the steps (2 atoms): 14 s on 8 vCPUs (AMD EPYC).", "r²SCAN+rVV10 single point of a molecule in the DFT code, with a search for lower electronic states (2 atoms): 18 s on 8 vCPUs (AMD EPYC).", "rev-vdW-DF2 single point, with a search for lower electronic states, 2 runs (121 to 126 atoms): 54 to 57 s each on 16 vCPUs (AMD EPYC).", "optB88-vdW single point, with a search for lower electronic states, 2 runs (121 to 126 atoms): 54 to 68 s each on 16 vCPUs (AMD EPYC).", "HSE06-D3(BJ) single point, with a search for lower electronic states, 2 runs (121 to 126 atoms): 17 to 22 s each on one H100.", "ωB97M-V single point, with a search for lower electronic states (126 atoms): 32 s on one H200.", "rev-vdW-DF2 single point of a molecule in the DFT code, with a search for lower electronic states (22 atoms): 23 s on 16 vCPUs (AMD EPYC).", "optB88-vdW single point of a molecule in the DFT code, with a search for lower electronic states (22 atoms): 21 s on 16 vCPUs (AMD EPYC).", "HSE06-D3(BJ) single point of a molecule in the DFT code, with a search for lower electronic states (22 atoms): 9 s on one H200.", "ωB97M-V single point of a molecule in the DFT code, with a search for lower electronic states (22 atoms): 19 s on one H200.", "rev-vdW-DF2 single point of a molecule in the DFT code, with a search for lower electronic states (2 atoms): 12 s on 8 vCPUs (AMD EPYC).", "optB88-vdW single point of a molecule in the DFT code, with a search for lower electronic states (2 atoms): 10 s on 8 vCPUs (AMD EPYC).", "HSE06-D3(BJ) single point of a molecule in the DFT code, with a search for lower electronic states (2 atoms): 11 s on 8 vCPUs (AMD EPYC).", "ωB97M-V single point of a molecule in the DFT code, with a search for lower electronic states (2 atoms): 28 s on 8 vCPUs (AMD EPYC).", "rev-vdW-DF2 single points on 9 structures in the DFT code, with a search for lower electronic states (148 atoms): 860 s on 16 vCPUs (Intel Xeon).", "optB88-vdW single points on 9 structures in the DFT code, with a search for lower electronic states (148 atoms): 940 s on 16 vCPUs (Intel Xeon).", "HSE06-D3(BJ) single points on 9 structures in the DFT code, with a search for lower electronic states (148 atoms): 3,316 s on 16 vCPUs (Intel Xeon).", "a run of the DFT code that needed more memory, 2 runs (143 to 148 atoms): 403 to 3,516 s each on 16 vCPUs (AMD EPYC).", "ωB97M-V single points on 9 structures in the DFT code, with a search for lower electronic states (148 atoms): 4,753 s on 32 vCPUs (AMD EPYC).", "r²SCAN+rVV10 force constants by finite differences in the DFT code, 10 runs (22 to 148 atoms): 127 to 3,544 s each on 16 vCPUs (AMD EPYC, Intel Xeon).", "r²SCAN+rVV10 held relaxation, with the learned potential PET-MAD choosing the steps, 3 runs (143 atoms): 150 to 437 s each on 16 vCPUs (AMD EPYC, Intel Xeon).", "ωB97M-V single point, with a search for lower electronic states (121 atoms): 36 s on one H100.", "rev-vdW-DF2 single points on 8 structures in the DFT code, with a search for lower electronic states (143 atoms): 779 s on 16 vCPUs (Intel Xeon).", "optB88-vdW single points on 8 structures in the DFT code, with a search for lower electronic states (143 atoms): 906 s on 16 vCPUs (Intel Xeon).", "HSE06-D3(BJ) single points on 8 structures in the DFT code, with a search for lower electronic states (143 atoms): 2,221 s on 16 vCPUs (AMD EPYC).", "ωB97M-V single points on 8 structures in the DFT code, with a search for lower electronic states (143 atoms): 5,968 s on 32 vCPUs (Intel Xeon)."]}